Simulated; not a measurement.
{"formula": "Hf5TiFe6", "space_group": "Immm", "property": "orbital make-up of the electronic states", "method": {"name": "r²SCAN, with Löwdin's projections of the states", "program": "our DFT code", "known_error": "In our tests on 61 crystals, our DFT code and VASP agreed within 0.05 eV on a centre and 1 point on a share nine times in ten, but another choice of orbitals often changes a share by 10 to 60% of itself, and typically moves a centre by 0.1 eV, or by 0.3 for an early metal's d and 0.7 for a metal's p."}, "notes": ["Our DFT code projects the states on free atoms' orbitals, made orthogonal by Löwdin's method, and our own script averages over energy, so counts and shares are approximate.", "A shell's centre is the mean energy of the middle 80% of its filled states, over all its element's atoms, and its marks are the means around their 10% and 90% points. Its count includes its share of the bonds, so a formally empty shell has one too.", "Energies are from the Fermi level, and states are counted down to −12 eV, or −17 for Hf 5d and Ti 3d. A shell may have gaps between its marks, so its centre is a mean and needn't be a level. Weight in a distant band can pull a mark far out, and the centre too.", "Densities of states are of both spins, and are converged to about 5%, except beside narrow peaks and in dips. Those at the Fermi level are averaged over about 0.1 eV, so beside a steep edge they take in its tail.", "The rest of the states lies in shells that aren't named, such as most elements' outer s, or in no orbital, as between the atoms. Most metals' empty p shells aren't projected on, so their neighbours' counts and shares take in part of that weight.", "These states are calculated without spin–orbit coupling, which would split Hf 5d.", "The remaining notes are on the crystal's structure and ground state.", "r²SCAN puts the magnetic metals Cr, Fe and Co too low in energy beside many of their compounds, so one that has been made can seem unstable, most of all where that element is among its competing phases."], "caution": "The crystal's structure or ground state is in some doubt; see the notes after the results.", "structure": {"cell": {"a": 4.4, "b": 6.177, "c": 13.203}, "sites": [["Hf", "2a", 0, 0, 0], ["Hf", "4i", 0, 0, 0.336], ["Hf", "4j", 0.5, 0, 0.1673], ["Ti", "2d", 0.5, 0, 0.5], ["Fe", "4h", 0, 0.2447, 0.5], ["Fe", "8l", 0, 0.2531, 0.1641]], "relaxed_in": "r²SCAN", "starting_structure": "a calculated one from the Alexandria database"}, "values": {"filled_shells": {"Hf 5d": {"electrons_per_atom": 3.2, "centre_eV": -2.41, "lower_mark_eV": -4.1, "upper_mark_eV": -1.0}, "Ti 3d": {"electrons_per_atom": 2.8, "centre_eV": -1.96, "lower_mark_eV": -3.6, "upper_mark_eV": -0.8}, "Fe 3d": {"electrons_per_atom": 7.0, "centre_eV": -1.63, "lower_mark_eV": -3.1, "upper_mark_eV": -0.7}}, "states_at_the_fermi_level_per_eV_per_atom": 0.36, "mean_states_per_eV_per_atom_in_ranges_from_the_fermi_level": {"−1.5 to 0 eV": 1.52, "−0.3 to 0 eV": 0.29, "0 to 0.3 eV": 0.39, "0 to 1.5 eV": 0.7}, "shares_at_the_fermi_level_percent": {"Fe 3d": 53, "Hf 5d": 23, "Ti 3d": 6, "the rest": 18}, "states_at_the_fermi_level_per_eV_per_atom_of_its_element": {"Hf 5d": 0.2, "Ti 3d": 0.27, "Fe 3d": 0.38}}, "ground_state": {"method": "r²SCAN", "program": "our DFT code", "energy_above_hull_meV_per_atom": 73, "magnetic_order": "antiferromagnetic"}, "notes_on_the_results": {"notes": ["Within 1.5 eV of the Fermi level the density of states, per eV and atom and averaged over about 0.1 eV, is highest (2.87) at −1.25 eV. It stays above half of that from −2.23 to −0.78 eV, which reaches beyond those 1.5 eV. Within 1.5 eV of the Fermi level it is lowest (0.29) at −0.15 eV.", "The remaining notes are on the crystal's structure and ground state.", "DFT often gives a metal weak moments that the real one lacks, so this one's may not be real."]}, "run_times": {"this_property": ["Our DFT code, r²SCAN single point with density of states (24 atoms, 144 k-points, 825-point k-mesh for the density of states, spin-polarised): 6.5 min on 16 vCPUs (Intel Xeon)."]}}